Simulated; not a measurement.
{"formula": "Na4IrO4", "space_group": "I4/m", "property": "band gap", "method": {"name": "HSE06, without phonons or spin–orbit coupling", "program": "dft", "known_error": "In our one test on a magnet of a 4d or 5d metal HSE06's gap was about 2 eV wider than the measured one, and in 44 magnetic insulators of 3d metals it missed by 0.7 eV on average."}, "notes": ["Whether the gap is direct is judged in the zone of the magnetic cell, which is twice as large as the crystal's primitive cell and folds its bands.", "Spin–orbit coupling, which is left out, may change this gap.", "The remaining notes are on the crystal's structure and ground state.", "The magnetic orders were compared without spin–orbit coupling, which is strong on Ir, and can change which is lowest.", "r²SCAN can choose the wrong magnetic order, or give one to a crystal that really has none."], "caution": "The crystal's structure or ground state is in some doubt; see the notes after the results.", "values": {"band_gap_eV": 2.39, "gap_type": "indirect", "least_direct_gap_eV": 2.42, "band_gap_with_spin_orbit_eV": null}, "structure": {"cell": {"a": 7.105, "c": 4.703}, "sites": [["Na", "8h", 0.1966, 0.4085, 0], ["Ir", "2a", 0, 0, 0], ["O", "8h", 0.0846, 0.7441, 0]], "relaxed_in": "r²SCAN", "starting_structure": "a calculated one from the Materials Project"}, "ground_state": {"method": "r²SCAN", "program": "dft", "energy_above_hull_meV_per_atom": 0, "band_gap_eV": 1.06, "band_gap_with_spin_orbit_eV": 0.96, "magnetic_order": "antiferromagnetic"}, "notes_on_the_results": {"notes": ["HSE06 with spin–orbit coupling isn't set up here for magnets. The change that the coupling makes in r²SCAN would leave a gap of 2.28 eV, but what it does to this partly filled shell there needn't hold in HSE06.", "The remaining notes are on the crystal's structure and ground state.", "Learned potentials relaxed some other structures of this formula and put them higher, and DFT didn't calculate them, so one may still be lower."]}, "run_times": {"this_property": ["HSE06 single point with band energies (18 atoms, 45 k-points, bands at 5 k-points, spin-polarised): 28 s on 16 vCPUs (AMD EPYC)."]}}